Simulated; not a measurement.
{"formula": "Eu3Fe5O12", "space_group": "Ia-3d", "property": "relaxed structure and ground state", "method": {"name": "r²SCAN", "program": "dft", "in_general": "The crystal is relaxed with density functional theory in a plane-wave PAW code, using r²SCAN, a meta-GGA functional, with spin. DFT starts from a learned potential's guess (PET-MAD or PET-OMat) where that lies near the starting structure, and from the starting structure too where the guess goes far. A few collinear magnetic orders are tried wherever a moment survives, and the relaxation keeps the starting symmetry unless such an order lowers it. All this is at 0 K, for perfectly ordered crystals, without zero-point energy, spin–orbit coupling, a Hubbard U or long-range dispersion forces.", "caveats": ["r²SCAN puts Eu's filled 4f levels too high, which narrows the gap of a compound of divalent Eu or closes it, and its volume can be 5% too small. It also binds trivalent Eu too weakly, by about 0.6 eV for each Eu atom beyond its usual error, in our test against measurement."]}, "notes": ["r²SCAN puts Eu's filled 4f levels too high, which narrows the gap of a compound of divalent Eu or closes it, and its volume can be 5% too small. It also binds trivalent Eu too weakly, by about 0.6 eV for each Eu atom beyond its usual error, in our test against measurement."], "caution": "Some of these results are doubtful; see the notes after them.", "structure": {"cell": {"a": 12.479}, "sites": [["Eu", "24c", 0.125, 0, 0.25], ["Fe", "16a", 0, 0, 0], ["Fe", "24d", 0.375, 0, 0.25], ["O", "96h", 0.0285, 0.0538, 0.6492]], "relaxed_in": "r²SCAN", "starting_structure": "a measured one from the Crystallography Open Database", "before_relaxation": {"space_group": "Ia-3d", "cell": {"a": 12.497}, "sites": [["Eu", "24c", 0.125, 0, 0.25], ["Fe", "16a", 0, 0, 0], ["Fe", "24d", 0.375, 0, 0.25], ["O", "96h", 0.0278, 0.0555, 0.6485]]}}, "values": {"volume_Å3_per_atom": 12.15, "density_g_per_cm3": 6.34, "formation_energy_eV_per_atom": -2.301, "cohesive_energy_eV_per_atom": 5.5, "band_gap_eV": 0.19, "least_direct_gap_eV": 0.31, "magnetic_order": "ferrimagnetic", "net_spin_moment_μB_per_formula_unit": 13.0, "largest_atomic_spin_moment_μB": 6.02}, "measured": ["Measured at an unlisted temperature: a = 12.497 Å (Izvestiya Akademii Nauk SSSR, Neorganicheskie Materialy 9, 809, 1973; COD 1525933). The relaxed volume is 0.4% smaller. In the measured cell, the relaxed fractional coordinates put every atom within 0.03 Å of its measured place."], "notes_on_the_results": {"notes": ["Relaxed Eu₃Fe₅O₁₂: space group Ia-3d, 80 atoms in the primitive cell, 12.15 Å³ per atom, 6.34 g/cm³", "Neighbours: Eu has 8 O (4 at 2.39 and 4 at 2.49 Å). Fe1 has 6 O at 2.01 Å [FeO₆ octahedron, angles 85 to 95°]. Fe2 has 4 O at 1.87 Å [FeO₄ tetrahedron, angles 100 to 115°]. O has 2 Fe at 1.87 and 2.01 Å (128° apart) and 2 Eu at 2.39 and 2.49 Å. The shortest Eu–Fe distance is 3.12 Å, Fe–Fe 3.49 Å and Eu–Eu 3.82 Å.", "Formation energy: −2.301 eV per atom, from distorted bcc Eu (space group Cmme, antiferromagnetic in r²SCAN), ferromagnetic bcc Fe (space group Im-3m) and O₂ molecules.", "A moment of about 6 μB marks Eu as trivalent, or nearly so. The real trivalent ion has no moment in its ground state, since its orbital moment, which is left out here, cancels its spin. r²SCAN also puts its one empty majority-spin 4f level at or just above the Fermi level, which closes any real gap or makes it far too narrow.", "Magnetism: ferrimagnetic, with a net moment of 13.00 μB per formula unit (μ₀M = 0.624 T). Fe spins are opposed in all of the Fe1–Fe2 pairs at 3.49 Å and in none of the Fe2–Fe2 pairs at 3.82 Å. The moments within atomic spheres, whose radii are about 0.4 of each atom's shortest bond and so grow with it, are Eu 6.02, Fe1 3.78, Fe2 −3.56, O −0.12 μB.", "This is the lowest state found from 79 collinear starts. On the structure relaxed from parallel spins, rougher runs with fewer k-points give the states these energies in meV per Eu or Fe atom, by the share of pairs that are opposed: this order (all of Fe1–Fe2 at 3.51 Å, none of Eu–Eu at 3.84 Å and all of Eu–Fe2 at 3.14 Å), −169; all of Fe1–Fe2 at 3.51 Å, 2/3 of Eu–Eu at 3.84 Å and 1/3 of Eu–Fe2 at 3.14 Å, −162; all of Fe1–Fe2 at 3.51 Å, 1/3 of Eu–Eu at 3.84 Å and 1/6 of Eu–Fe2 at 3.14 Å, −161; parallel, 0; Eu opposed to Fe (none of Fe1–Fe2 at 3.51 Å, none of Eu–Eu at 3.84 Å and all of Eu–Fe2 at 3.14 Å), +3.6. With each relaxed and with the full k-points, this state lies 174 meV per Eu or Fe atom below parallel spins. The list leaves out further states, from −160 up.", "Band gap (r²SCAN): 0.19 eV, from the top of the valence bands at Γ in the minority spin to the bottom of the conduction bands at Γ in the other. The least direct gap within one spin is 0.31 eV, at Γ."], "on_the_method": {"caveats": ["A moment of about 6 μB marks Eu as trivalent, or nearly so. The real trivalent ion has no moment in its ground state, since its orbital moment, which is left out here, cancels its spin. r²SCAN also puts its one empty majority-spin 4f level at or just above the Fermi level, which closes any real gap or makes it far too narrow."]}}, "run_times": {"this_calculation": ["The learned potential PET-OMat, first guess at the structure, which DFT may not use (80 atoms): 8 s on 4 vCPUs (AMD EPYC).", "r²SCAN single point, 83 runs (spin-polarised): from 18 s to 2.9 min (both of those: 80 atoms, 3×3×3 k-mesh, light settings) on 16 vCPUs, summing to 2.1 h.", "r²SCAN relaxation, 4 runs (80 atoms, 3×3×3 k-mesh, spin-polarised): from 44 s (5 steps) to 2.9 min (6 steps) on 16 vCPUs (AMD EPYC), summing to 6.7 min.", "r²SCAN single point with band energies, 3 runs (80 atoms, 4×4×4 k-mesh, spin-polarised): from 61 s (bands at 2 k-points) to 1.7 min (bands at 22 k-points) on 16 vCPUs, summing to 4.2 min.", "Together these used 37 vCPU-hours."]}}